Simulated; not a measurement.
{"material": "Au(111) on BP(110) (zinc blende structure)", "family": "metal films on covalent crystals", "design": {"metal": "Au(111)", "substrate": "BP(110)"}, "interface": "Au(111) on BP(110) (zinc blende structure)", "metal_structure": "fcc", "model": "A clean film on a clean face, at 0 K. It is strained to a common cell with at least six of its atoms to a layer, and never to a smaller one or a multiple of that, even where the two lattices match, so it usually meets the face at many different sites. The work of adhesion is the work to part them, or twice the metal's surface energy if that is less. The contact angle follows from it by the Young–Dupré equation.", "method": "r²SCAN+rVV10 with PAW at 450 eV, in the DFT code. The learned potential PET-MAD searched for the face's reconstruction and the film's placing, and DFT relaxed the lowest that it found, with the ceramic's lower half held and the film's outer layers rigid. There is no dipole correction. Each material's crystal and surface energy, and an insulator's band edges, were calculated once beforehand, and aren't among this design's timed runs.", "check_against_measurements": {"summary": "This method failed its check. The work of adhesion was compared with published wetting, mostly read at second hand. Nearly all is of liquid drops, whose works were divided by 0.78, the median ratio of the liquids' measured tensions to the calculated surface energies. On 27 pairs, changes were 0.65 J/m² off, where 0.45 was allowed and predicting none gives 0.61, and the values were 0.7 J/m² too high on average, perhaps because the measured faces were oxidised. Changes of metal on one crystal were 0.44 off, against 0.70, and changes of crystal 0.92, against 0.36. The angle was not scored, and the height and the barrier are unchecked. Only six of the listed crystals were compared, and no film of Sb, Bi or a compound.", "properties": {}}, "caution": "Some of these results are doubtful; see the notes after them.", "work_of_adhesion_J_per_m2": 2.02, "work_to_part_J_per_m2": 2.02, "work_to_part_before_sides_relax_J_per_m2": 2.83, "work_to_part_by_PET_MAD_J_per_m2": 1.42, "given_back_as_sides_relax_J_per_m2": {"film": 0.14, "ceramic": 0.67}, "contact_angle_degrees": 49, "metal_surface_energy_J_per_m2": 1.22, "ceramic_surface_energy_mean_of_both_faces_J_per_m2": 2.31, "first_layer_above_highest_ceramic_atom_angstrom": 2.18, "first_layer_to_nearest_ceramic_atom": {"Au–B": {"least_angstrom": 2.23, "mean_angstrom": 2.76, "film_atoms": 10, "film_atoms_near_the_least": 5, "near_means_within_angstrom": 0.35}, "Au–P": {"least_angstrom": 2.35, "mean_angstrom": 2.72, "film_atoms": 10, "film_atoms_near_the_least": 5, "near_means_within_angstrom": 0.35}}, "in_the_top_angstrom_of_a_cell_of_the_bare_face": "1 P and 1 B", "area_angstrom2": 72.6, "film_principal_strains": [0.0456, -0.0469], "angle_as_laid_between_film_shortest_in_plane_bond_and_face_shortest_repeat_degrees": 8.9, "k_mesh": [5, 2, 1], "electron_barrier_with_HSE06_edges_eV": 1.24, "ceramic_HSE06_gap_on_its_mesh_eV": 1.99, "barrier_range_over_the_middle_atoms_eV": 0.17, "barrier_definition": "The bulk's HSE06 conduction edge, lined up on the electrostatic potential at the slab's middle atoms, less the slab's r²SCAN+rVV10 Fermi level. The range is the span of those atoms' line-ups. That span is between single sites of a thin, relaxed slab, and isn't the mean's error. In 173 test designs the innermost atoms alone moved the mean by at most about 0.25 eV.", "bulk_HSE06_and_r2SCAN_edges_seconds_on_16_CPUs": 7, "structure_relaxed_by_PET_MAD": {"cell_angstrom": [[3.203, 4.53, 0.0], [-9.61, 9.06, 0.0], [0.0, 0.0, 28.599]], "elements": ["B", "B", "B", "B", "B", "P", "P", "P", "P", "P", "B", "B", "B", "B", "B", "P", "P", "P", "P", "P", "B", "B", "B", "B", "B", "P", "P", "P", "P", "P", "B", "B", "B", "B", "B", "P", "P", "P", "P", "P", "B", "B", "B", "B", "B", "P", "P", "P", "P", "P", "B", "B", "B", "B", "B", "P", "P", "P", "P", "P", "Au", "Au", "Au", "Au", "Au", "Au", "Au", "Au", "Au", "Au", "Au", "Au", "Au", "Au", "Au", "Au", "Au", "Au", "Au", "Au", "Au", "Au", "Au", "Au", "Au", "Au", "Au", "Au", "Au", "Au", "Au", "Au", "Au", "Au", "Au", "Au", "Au", "Au", "Au", "Au"], "positions_angstrom": [[-4.804, 11.075, 5.973], [-1.601, 6.545, 5.973], [-4.804, 6.545, 5.973], [-8.008, 11.075, 5.973], [-1.601, 2.015, 5.973], [-6.406, 10.131, 5.5], [-3.203, 5.601, 5.5], [-3.203, 10.131, 5.5], [0.0, 1.071, 5.5], [0.0, 5.601, 5.5], [-6.406, 9.059, 7.23], [-3.203, 4.529, 7.23], [-3.203, 9.059, 7.23], [-6.406, 13.589, 7.23], [0.0, 4.529, 7.23], [-8.008, 7.956, 7.231], [-1.601, 7.956, 7.231], [-4.805, 7.956, 7.231], [1.602, 3.426, 7.231], [-1.601, 3.426, 7.231], [-4.805, 11.325, 8.842], [-1.602, 6.795, 8.842], [-4.805, 6.795, 8.842], [1.602, 2.265, 8.842], [-1.602, 2.265, 8.842], [-6.406, 10.192, 8.842], [-3.203, 5.662, 8.842], [-3.203, 10.192, 8.842], [0.0, 1.132, 8.842], [0.0, 5.662, 8.842], [-6.407, 9.06, 10.45], [-3.205, 4.532, 10.447], [-3.205, 9.061, 10.451], [0.002, 0.001, 10.447], [0.001, 4.531, 10.444], [-8.008, 7.926, 10.452], [-1.604, 7.929, 10.449], [-4.807, 7.927, 10.453], [1.603, 3.399, 10.448], [-1.602, 3.401, 10.446], [-4.806, 11.303, 12.046], [-1.603, 6.774, 12.038], [-4.809, 6.773, 12.047], [-8.005, 11.306, 12.04], [-1.599, 2.246, 12.033], [-6.408, 10.204, 12.067], [-3.206, 5.676, 12.062], [-3.207, 10.202, 12.07], [0.002, 1.15, 12.058], [0.001, 5.681, 12.051], [-6.413, 8.997, 13.572], [-3.204, 4.464, 13.558], [-3.208, 8.989, 13.573], [-6.407, 13.538, 13.558], [0.004, 4.475, 13.544], [-8.016, 7.939, 13.624], [-1.602, 7.932, 13.62], [-4.813, 7.932, 13.63], [1.602, 3.416, 13.612], [-1.596, 3.412, 13.605], [-4.777, 16.233, 15.871], [-6.373, 14.014, 15.772], [-9.558, 14.002, 15.741], [-7.958, 16.217, 15.85], [-9.605, 18.491, 15.762], [-12.834, 18.478, 15.79], [-7.986, 20.685, 15.854], [-11.225, 20.681, 15.867], [-4.816, 11.65, 15.868], [-3.224, 13.978, 15.789], [-3.456, 15.65, 18.29], [-5.074, 13.398, 18.301], [-7.995, 13.821, 18.257], [-6.378, 16.071, 18.286], [-9.23, 16.607, 18.318], [-12.079, 17.119, 18.335], [-7.644, 18.891, 18.257], [-10.476, 19.381, 18.298], [-13.349, 19.798, 18.298], [-11.762, 22.076, 18.328], [-5.366, 10.137, 20.732], [-3.764, 12.402, 20.732], [-6.647, 12.855, 20.732], [-5.046, 15.12, 20.732], [-7.928, 15.573, 20.732], [-10.811, 16.026, 20.732], [-6.327, 17.838, 20.732], [-9.21, 18.291, 20.732], [-12.092, 18.744, 20.732], [-10.491, 21.009, 20.732], [-4.939, 16.781, 23.099], [-6.54, 14.516, 23.099], [-9.423, 14.969, 23.099], [-7.822, 17.234, 23.099], [-10.704, 17.687, 23.099], [-13.587, 18.14, 23.099], [-9.103, 19.952, 23.099], [-11.986, 20.405, 23.099], [-5.259, 11.798, 23.099], [-3.657, 14.063, 23.099]]}, "structure_relaxed_by_DFT": {"cell_angstrom": [[3.203, 4.53, 0.0], [-9.61, 9.06, 0.0], [0.0, 0.0, 28.599]], "elements": ["B", "B", "B", "B", "B", "P", "P", "P", "P", "P", "B", "B", "B", "B", "B", "P", "P", "P", "P", "P", "B", "B", "B", "B", "B", "P", "P", "P", "P", "P", "B", "B", "B", "B", "B", "P", "P", "P", "P", "P", "B", "B", "B", "B", "B", "P", "P", "P", "P", "P", "B", "B", "B", "B", "B", "P", "P", "P", "P", "P", "Au", "Au", "Au", "Au", "Au", "Au", "Au", "Au", "Au", "Au", "Au", "Au", "Au", "Au", "Au", "Au", "Au", "Au", "Au", "Au", "Au", "Au", "Au", "Au", "Au", "Au", "Au", "Au", "Au", "Au", "Au", "Au", "Au", "Au", "Au", "Au", "Au", "Au", "Au", "Au"], "positions_angstrom": [[-4.804, 11.075, 5.973], [-1.601, 6.545, 5.973], [-4.804, 6.545, 5.973], [-8.008, 11.075, 5.973], [-1.601, 2.015, 5.973], [-6.406, 10.131, 5.5], [-3.203, 5.601, 5.5], [-3.203, 10.131, 5.5], [0.0, 1.071, 5.5], [0.0, 5.601, 5.5], [-6.406, 9.059, 7.23], [-3.203, 4.529, 7.23], [-3.203, 9.059, 7.23], [-6.406, 13.589, 7.23], [0.0, 4.529, 7.23], [-8.008, 7.956, 7.231], [-1.601, 7.956, 7.231], [-4.805, 7.956, 7.231], [1.602, 3.426, 7.231], [-1.601, 3.426, 7.231], [-4.805, 11.325, 8.842], [-1.602, 6.795, 8.842], [-4.805, 6.795, 8.842], [1.602, 2.265, 8.842], [-1.602, 2.265, 8.842], [-6.406, 10.192, 8.842], [-3.203, 5.662, 8.842], [-3.203, 10.192, 8.842], [0.0, 1.132, 8.842], [0.0, 5.662, 8.842], [-6.402, 9.058, 10.45], [-3.2, 4.53, 10.447], [-3.2, 9.06, 10.45], [0.005, -0.002, 10.447], [0.005, 4.53, 10.444], [-8.003, 7.93, 10.445], [-1.598, 7.934, 10.441], [-4.802, 7.931, 10.445], [1.607, 3.402, 10.441], [-1.597, 3.405, 10.438], [-4.797, 11.296, 12.024], [-1.594, 6.771, 12.016], [-4.799, 6.769, 12.023], [-7.998, 11.296, 12.015], [-1.59, 2.24, 12.01], [-6.398, 10.202, 12.059], [-3.195, 5.679, 12.052], [-3.196, 10.202, 12.062], [0.009, 1.148, 12.05], [0.01, 5.683, 12.043], [-6.398, 9.0, 13.566], [-3.187, 4.473, 13.549], [-3.191, 8.996, 13.567], [-6.396, 13.538, 13.552], [0.018, 4.481, 13.537], [-8.002, 7.946, 13.574], [-1.584, 7.944, 13.569], [-4.796, 7.942, 13.58], [1.613, 3.421, 13.557], [-1.583, 3.426, 13.551], [-4.761, 16.252, 15.789], [-6.378, 14.038, 15.732], [-9.506, 14.063, 15.699], [-7.909, 16.288, 15.789], [-9.533, 18.556, 15.719], [-12.798, 18.518, 15.753], [-7.925, 20.764, 15.802], [-11.184, 20.725, 15.8], [-4.793, 11.684, 15.8], [-3.208, 14.004, 15.753], [-3.465, 15.706, 18.199], [-5.082, 13.448, 18.2], [-8.014, 13.866, 18.173], [-6.396, 16.12, 18.186], [-9.298, 16.588, 18.204], [-12.132, 17.108, 18.244], [-7.707, 18.866, 18.16], [-10.53, 19.377, 18.215], [-13.377, 19.828, 18.223], [-11.786, 22.098, 18.229], [-5.382, 10.156, 20.584], [-3.781, 12.421, 20.584], [-6.664, 12.874, 20.584], [-5.062, 15.139, 20.584], [-7.945, 15.592, 20.584], [-10.828, 16.045, 20.584], [-6.343, 17.857, 20.584], [-9.226, 18.31, 20.584], [-12.109, 18.763, 20.584], [-10.507, 21.028, 20.584], [-4.955, 16.8, 22.951], [-6.557, 14.535, 22.951], [-9.44, 14.988, 22.951], [-7.838, 17.253, 22.951], [-10.721, 17.706, 22.951], [-13.604, 18.159, 22.951], [-9.119, 19.971, 22.951], [-12.002, 20.424, 22.951], [-5.276, 11.817, 22.951], [-3.674, 14.082, 22.951]]}, "notes_on_the_results": {"warnings": ["The first layer's atoms have moved sideways against one another by 0.8 Å in rms, so that layer has turned or rearranged under the rest of the film, and the results are for that structure. In PET-MAD this placing takes 1.42 J/m² to part, against a median of 1.42 for all 16."]}, "run_times": ["search of a film's placings with PET-MAD (100 atoms): 60 s on 16 vCPUs (Intel Xeon).", "r²SCAN+rVV10 relaxation of a slab, 5 runs (40 to 100 atoms): 51 to 659 s each on 16 vCPUs (AMD EPYC, Intel Xeon).", "r²SCAN+rVV10 levels of a slab (100 atoms): 51 s on 16 vCPUs (AMD EPYC)."]}